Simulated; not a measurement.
{"formula": "Ba2CeF8", "space_group": "C2/m", "property": "refractive index and optical absorption", "method": {"name": "r²SCAN by independent particles, moved to HSE06's gap, without excitons, local fields, phonons or spin–orbit coupling", "program": "dft", "known_error": "In our tests on 54 crystals with direct gaps over 1.2 eV, it missed the refractive index measured below the gap by 3% on average, while Abbe numbers were about a quarter too high, and absorption near the edge was often only half the measured."}, "notes": ["r²SCAN misplaces the f levels of Ce, so the transitions from or to them are unreliable.", "The onsets share the error of HSE06's gap. In our three tests on gaps that end in an empty f level, HSE06 without spin–orbit coupling lay 0 to 1.1 eV above the measured optical gap.", "Coordinates of k are in the reciprocal axes of the conventional cell.", "The remaining notes are on the crystal's structure and ground state.", "The gap of a halide in r²SCAN is typically 25 to 35% too narrow, by our tests."], "caution": "Some of these results are doubtful; see the notes after them.", "values": {"refractive_index_at_long_wavelengths": 1.63, "electronic_permittivity": 2.67, "refractive_index_at_589_nm": 1.66, "refractive_index_at_589_nm_by_polarisation": {"along b": 1.64, "at 5° from c": 1.66, "nearly perpendicular to the bc plane": 1.67}, "birefringence_at_long_wavelengths": 0.03, "birefringence_at_589_nm": 0.033, "abbe_number": 35, "onset_of_direct_absorption_at_1_per_μm_eV": 4.17, "onset_above_band_gap_eV": 0.12, "onset_of_direct_absorption_at_10_per_μm_eV": 4.38, "direct_absorption_at_589_nm_per_μm": 0, "efficiency_of_an_ideal_solar_cell_0.5_μm_thick_by_direct_absorption_percent": 0.0}, "structure": {"cell": {"a": 15.439, "b": 4.235, "c": 5.575, "beta": 109.59}, "sites": [["Ba", "4i", 0.3249, 0, 0.3175], ["Ce", "2a", 0, 0, 0], ["F", "4i", 0.0949, 0, 0.3864], ["F", "4i", 0.1304, 0, 0.928], ["F", "4i", 0.2809, 0, 0.7425], ["F", "4i", 0.4876, 0, 0.2059]], "relaxed_in": "r²SCAN", "starting_structure": "a calculated one from the Alexandria database"}, "ground_state": {"method": "r²SCAN", "program": "dft", "energy_above_hull_meV_per_atom": 22, "magnetic_order": "none"}, "notes_on_the_results": {"notes": ["Every transition is moved up by 1.79 eV, which makes the least direct gap 4.06 eV, as in HSE06. That is also its band gap, to within 0.02 eV.", "The transition across r²SCAN's least direct gap, at the zone-boundary point k = (0.5, 0.5, −0.5), is forbidden or nearly so: its Kane energy 2|p|²/m is under 0.01 eV. No transition at that point up to 3.0 eV higher has a mean Kane energy of 1 eV.", "Some polarisation reaches 1 per μm at 4.06 eV, and at 4.28 eV all of them do, a spread of 0.22 eV. The first polarisation lies nearly perpendicular to the bc plane and the last at 6° from c, 78° apart. In between, the strongest absorption falls back to 1.0 per μm, at 4.13 eV.", "Up to 11 eV, the mean ε₂, smoothed by 0.1 eV, has peaks of 0.76 at 4.9 eV, 1.7 at 5.4 eV and 1.1 at 7.1 eV.", "Spin–orbit coupling, which is left out, narrows the band gap by 0.10 eV, and may move the onsets by as much."]}, "run_times": {"this_property": ["HSE06 single point with band energies (11 atoms, 48 k-points, bands at 4 k-points): 41 s on 16 vCPUs (AMD EPYC).", "r²SCAN single point with independent-particle optics (11 atoms, 135 k-points, 102 bands, k·p interpolation between the k-points): 37 s on 4 vCPUs (Intel Xeon).", "r²SCAN single point with independent-particle optics (11 atoms, 135 k-points, 1 k-point for the optics, 39 empty bands): 21 s on 4 vCPUs (Intel Xeon).", "Together these used 15 vCPU-minutes."]}}